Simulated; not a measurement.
{"formula": "PrMg2Ni9", "space_group": "R-3m", "property": "relaxed structure and formation energy", "method": {"name": "r²SCAN", "program": "our DFT code", "known_error": "On magnetic metals in our tests, it missed measured formation enthalpies by 0.08 eV per atom and volumes by 2% on average. Its competing phases and elements may have used one too. Put on one zero, their energies agreed within 0.13 meV per atom in nine of ten, but about one magnetic run in fifty ended in another state."}, "notes": ["A learned potential took the relaxation's first steps, and DFT finished it. No distortion of lower symmetry was looked for, except any that an order of spins or orbitals brings, so the crystal may be unstable against one.", "The hull is built from a list of measured and predicted phases of these elements, in the same method. Most of those were relaxed by a learned potential and then loosely by DFT, which in a few left the potential's cell as it was.", "The states at the Fermi level are averaged over about 0.1 eV.", "A label such as Ni1 counts that element's sites, in the structure's order.", "The formation energy is relative to double hcp Pr, hcp Mg and ferromagnetic fcc Ni.", "Our list of phases has no other structure of this formula, so none was compared.", "Pr is calculated as trivalent, with its 4f electrons held in the core, so their moment and levels are left out. Its PAW file is pslibrary's, regenerated with an added f projector that was set by agreement with VASP.", "Holding 4f in the core leaves false steps in formation energy from one lanthanide to the next. The energy above the hull mostly cancels these steps. A frozen 4f shell overstates the lanthanides' contraction. In our r²SCAN tests against measured cells, insulators' volumes were typically 2% too large with Pr or Nd and 1 to 2% too small with Dy to Tm, against 0.5% too large with Y, La or Lu."], "caution": "Some of these results are doubtful; see the notes after them.", "structure": {"cell": {"a": 4.863, "c": 23.447}, "sites": [["Pr", "3a", 0, 0, 0], ["Mg", "6c", 0, 0, 0.1448], ["Ni", "3b", 0, 0, 0.5], ["Ni", "6c", 0, 0, 0.3337], ["Ni", "18h", 0.1653, 0.8347, 0.2483]], "relaxed_in": "r²SCAN", "before_relaxation": {"source": "a calculated one from the Materials Project", "space_group": "R-3m", "cell": {"a": 4.86, "c": 23.437}, "sites": [["Pr", "3a", 0, 0, 0], ["Mg", "6c", 0, 0, 0.1446], ["Ni", "3b", 0, 0, 0.5], ["Ni", "6c", 0, 0, 0.3337], ["Ni", "18h", 0.1653, 0.8347, 0.2483]]}}, "values": {"formation_energy_eV_per_atom": -0.19, "energy_above_hull_meV_per_atom": 4, "band_gap_eV": 0.0, "states_at_fermi_level_per_eV_per_atom": 0.68, "unenhanced_sommerfeld_coefficient_mJ_per_K2_per_mol_of_atoms": 1.59, "density_g_per_cm3": 7.45, "volume_Å3_per_atom": 13.34, "magnetic_order_without_4f_moments": "ferromagnetic", "kind_of_order_is_decided_in_this_method": true, "net_moment_without_4f_moments_μB_per_formula_unit": 3.24, "dimensions_of_bonding": 3, "is_polar": false, "nearest_neighbours_Å": {"Ni–Ni": 2.38, "Mg–Ni": 2.8, "Pr–Ni": 2.81}, "neighbours": {"Pr": "18 Ni (6 at 2.81 and 12 at 3.14 Å) and 2 Mg at 3.40 Å", "Mg": "12 Ni (3 at 2.80, 6 at 2.81 and 3 at 2.85 Å), 3 Mg at 2.99 Å and 1 Pr at 3.40 Å", "Ni1": "6 Ni at 2.38 Å and 6 Mg at 2.85 Å [icosahedron]", "Ni2": "9 Ni (6 at 2.44 and 3 at 2.81 Å) and 3 Pr at 2.81 Å", "Ni3": "7 Ni at 2.38 to 2.45 Å, 3 Mg (1 at 2.80 and 2 at 2.81 Å) and 2 Pr at 3.14 Å [icosahedron]"}, "lowest_mixture_of_other_formulas": [{"formula": "MgNi2", "space_group": "P6_3/mmc", "share_of_atoms": 0.5, "formation_energy_eV_per_atom": -0.167, "structure_is_from": "the Materials Project"}, {"formula": "PrNi5", "space_group": "P6/mmm", "share_of_atoms": 0.5, "formation_energy_eV_per_atom": -0.221, "structure_is_from": "the Materials Project"}], "energy_above_that_mixture_meV_per_atom": 4}, "notes_on_the_results": {"notes": ["The relaxed crystal is itself among the listed phases, one from the Materials Project, and the Materials Project or the COD lists a sample in its space group.", "DFT often gives a metal weak moments, outside its 4f shells, that the real one lacks, so this one's may not be real."]}, "run_times": {"relaxation_and_ground_state": ["The learned potential PET-OMat, first guess at the structure, which DFT may not use (12 atoms): 10 s on 4 vCPUs (AMD EPYC).", "Our DFT code, r²SCAN single point, 3 runs (12 atoms): from 12 s (64 k-points, spin-polarised) to 18 s (256 k-points, spin-polarised, light settings) on 4 vCPUs (AMD EPYC), summing to 42 s.", "Our DFT code, r²SCAN single point, 3 runs (spin-polarised): from 21 s (24 atoms, 128 k-points, light settings) to 23 s (12 atoms, 500 k-points) on 16 vCPUs (AMD EPYC), summing to 65 s.", "Our DFT code, r²SCAN relaxation (12 atoms, 256 k-points, spin-polarised, 5 steps): 19 s on 16 vCPUs (AMD EPYC).", "Our DFT code, r²SCAN single point, 5 runs (12 atoms, 256 k-points, spin-polarised, light settings): 45 s to 3.5 min each on 4 vCPUs (AMD EPYC), summing to 8.8 min.", "Our DFT code, r²SCAN single point, 7 runs (spin-polarised): from 23 s to 3.0 min (both of those: 24 atoms, 128 k-points, light settings) on 16 vCPUs (AMD EPYC), summing to 8.0 min.", "Our DFT code, r²SCAN relaxation (24 atoms, 128 k-points, spin-polarised, 6 steps): 2.0 min on 16 vCPUs (AMD EPYC).", "Our DFT code, r²SCAN single point with band energies (12 atoms, 784 k-points, bands at 154 k-points, spin-polarised): 29 s on 16 vCPUs (AMD EPYC).", "Together these used 3.8 vCPU-hours."]}}